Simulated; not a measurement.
{"capacitor": "A film of wurtzite Al₀.₆₇Sc₀.₃₃N (0001), 8 cation planes thick, at the polar bulk's lattice, between Al(111) electrodes, with 1/3 N removed and 1/3 O added for each outermost cation at the top face", "model": "It's a periodic stack at 0 K, which starts as one domain with abrupt, coherent interfaces, though the search may move their outermost anions. One slab of the electrode joins the film's top to the next image's bottom, which shorts the capacitor. The cell's area is 27.6 Å², each plane has 3 of the film's cations, and the electrodes are strained onto it. The alloy is one ordered arrangement, with the same composition in every layer, and its rarer cations in zigzag chains of neighbours across the film, so its gap can differ from a random alloy's. Unless a change is named, the film starts stoichiometric, in whole bilayers. Polarisation is counted from the flat, layered form's, so it points to the metal-polar face.", "method": "Plane-wave PAW DFT in VASP 6.6.1 at 520 eV, with 6 irreducible k-points, Gaussian smearing of 0.15 eV and no spin. For each face the learned potential PET-MAD proposed structures, from a basin-hopping search of the registry and the outermost atoms' places, at one orientation of the electrode. Where it found several low ones, they were ranked by three DFT steps each, in a film of 6 cation planes whose middle was held as in the bulk. The whole stack's atoms and its third cell vector were then relaxed in r²SCAN+rVV10, with PET-MAD proposing the steps. Every other method is a single point on that structure. A barrier is the distance from the Fermi level to the film's band edge, extrapolated to its outermost cations along the straight line of the electrostatic potential at its middle's atoms, whose slope is the field. In a polar (001) fluorite that line is fitted with a tail from each face, which falls to 31% a plane, so its field is the one that the middle would have without the faces' distortions. r²SCAN+rVV10's edges are those of a crystal that repeats the film's middle, on a Γ-centred mesh and without spin–orbit coupling. Each other method's edges are those, moved by its difference from r²SCAN+rVV10 in the bulk. r²SCAN+rVV10, PBEsol, LDA and RPBE, whose gaps are too small, are each self-consistent in the whole stack, as is TASK, whose gap is wider. The values with HSE06's edges keep r²SCAN+rVV10's potential and Fermi level in the stack. The polarisation is the Berry phase of the crystal that repeats the middle, and the displacement field adds the electrons' response to the film's field, by PBEsol's optical permittivity. A layer's offset is null where it lacks a fifth or more of the bulk's anions. A contact is a pair within 1.2 times the sum of its covalent radii, and isn't a bond where anions lie between two metals.", "known_errors": "These ideal interfaces miss our marks against measured ones, which are rough, oxidised and full of defects. Our 52 barriers with HSE06's edges are a mean of 0.6 eV (28%) off, counting three that we couldn't calculate as wholly wrong, and their changes between electrodes 0.47 eV (94%), with 71% of signs right. In GaN the Fermi level always came out too near the valence band, by up to 1.2 eV. In our own tests, HSE06 in the whole stack differed from its edges alone by a mean of 0.15 eV, and by up to 0.7 (25%). An electrode twice as thick moved two stacks' barriers by up to 0.07 eV (3%), and Quantum ESPRESSO matched VASP's PBEsol barriers to a mean of 0.01 eV (under 1%). The barriers' changes on switching also miss our mark. Eight are a mean of 0.7 eV (130%) from measured ones, which is worse than guessing no change. SrRuO₃'s screening length on BaTiO₃ is 2.1 and 3.4 times two measured ones. An electrode twice as thick moved two stacks' changes by 0.05 eV (14 and 10%). The four built-in voltages that we checked against measurements were a mean of 1.3 V (about 190%) off, and two had the wrong sign. These energies have no measured values to be checked against. Faces of nearly the same energy can have very different barriers, and the search can miss a lower one. Between HfO₂, Hf₀.₅Zr₀.₅O₂ and ZrO₂ on one electrode, beyond the usual shift between those films, 30% of the barriers differed by over 0.25 eV (14% of their mean), and the worst by 2.5 eV, which can reverse the change on switching. So such a difference may come from the face that was found, and not from the film or electrode.", "numerical_checks": {"polarised_upwards": "The relaxation took 5 DFT points, and left a largest force of 0.022 eV/Å. A single point with spin ended with no moment over 0.05 µB. A finer k-mesh moves PBEsol's barriers by up to 0.020 eV (0.7% of its gap), and the voltage across the film from -0.444 to -0.423 V (by 5%).", "polarised_downwards": "The relaxation took 4 DFT points, and left a largest force of 0.019 eV/Å. A single point with spin ended with no moment over 0.05 µB. A finer k-mesh moves PBEsol's barriers by up to 0.021 eV (0.7% of its gap), and the voltage across the film from -0.230 to -0.250 V (by 9%)."}, "doubts": ["Some of these results are doubtful; see the notes after them."], "the_film's_bulk": {"lattice": "stress-free", "atoms_in_its_cell": 12, "that_cell's_r²SCAN+rVV10_edges_A": [5.636, 5.657, 4.96], "angles_deg": [90.0, 90.0, 119.9], "gaps_eV": {"r²SCAN+rVV10": 3.28, "PBEsol": 2.8, "LDA": 2.75, "RPBE": 2.94, "TASK": 3.93, "HSE06": 4.2}, "the_polar_phase's_r²SCAN+rVV10_polarisation_across_the_film_uC_per_cm2": 106.3, "its_PBEsol_optical_permittivity": 5.7}, "the_electrodes": {"crystal": "fcc Al", "face": "Al(111)", "r²SCAN+rVV10_bulk_a_b_c_A": [3.984, 3.984, 3.984], "principal_strains_to_fit_the_film_percent": [0.5, 0.0], "atomic_planes": 5, "atoms_in_its_first_plane": {"Al": 4}}, "on_switching": {"about": "Each polarity has its own lowest interfaces, so these include any change in their bonding or registry, which a real electrode may not follow. The effective screening length is ε₀ times the barrier's change over the displacement field's, and is negative where that bonding outweighs the imperfect screening.", "the_bottom_electrode": {"electron_barrier_with_the_polarisation_pointing_away_less_towards_it_eV": {"r²SCAN+rVV10": -0.2, "PBEsol": -0.16, "LDA": -0.15, "RPBE": -0.18, "TASK": -0.25, "the_methods_agree_in_sign": "yes", "PBEsol_on_a_finer_k-mesh": -0.18}, "r²SCAN+rVV10_effective_screening_length_A": -0.008}, "the_top_electrode": {"electron_barrier_with_the_polarisation_pointing_away_less_towards_it_eV": {"r²SCAN+rVV10": 0.42, "PBEsol": 0.38, "LDA": 0.37, "RPBE": 0.39, "TASK": 0.45, "the_methods_agree_in_sign": "yes", "PBEsol_on_a_finer_k-mesh": 0.36}, "r²SCAN+rVV10_effective_screening_length_A": 0.017}, "built-in_voltage_as_the_top's_electron_barrier_less_the_bottom's_interpolated_to_no_displacement_field_V": {"r²SCAN+rVV10": -0.38, "PBEsol": -0.34, "LDA": -0.34, "RPBE": -0.34, "TASK": -0.42, "the_methods_agree_in_sign": "yes"}, "mean_of_the_two_electron_barriers_upwards_less_downwards_eV": {"r²SCAN+rVV10": -0.31, "PBEsol": -0.27, "LDA": -0.26, "RPBE": -0.29, "TASK": -0.35, "the_methods_agree_in_sign": "yes"}, "energy_polarised_upwards_less_downwards_J_per_m2": {"r²SCAN+rVV10": 0.32, "PBEsol": 0.26, "LDA": 0.22, "RPBE": 0.37, "the_methods_agree_in_sign": "yes", "PBEsol_on_a_finer_k-mesh": 0.23}, "r²SCAN+rVV10_voltage_on_the_top_electrode_that_would_make_both_equally_stable_to_first_order_V": -0.15}, "what_the_change_does": {"about": "These are against the same capacitor with no change. The changed face was searched afresh, so they include any change in its reconstruction or registry, which can outweigh a small change's own effect. The N goes to N₂ and the O comes from O₂ at 0 K, with no zero-point energy or correction of the molecule's binding.", "without_the_change": "It stays polar, with 101% of the bulk's polarisation across its middle.", "polarised_upwards": {"outcome": "It stays polar, with 98% of the bulk's polarisation across its middle.", "shift_of_the_top's_electron_barrier_eV": {"r²SCAN+rVV10": -0.7, "PBEsol": -0.63, "LDA": -0.62, "RPBE": -0.65, "TASK": -0.77, "the_methods_agree_in_sign": "yes"}, "energy_of_the_change_eV_for_each_atom_replaced": {"r²SCAN+rVV10": -2.53, "PBEsol": -2.47, "LDA": -2.55, "RPBE": -2.47, "the_methods_agree_in_sign": "yes", "PBEsol_on_a_finer_k-mesh": -2.46}}, "polarised_downwards": {"outcome": "It stays polar, with 101% of the bulk's polarisation across its middle.", "shift_of_the_top's_electron_barrier_eV": {"r²SCAN+rVV10": -0.12, "PBEsol": -0.12, "LDA": -0.13, "RPBE": -0.11, "TASK": -0.12, "the_methods_agree_in_sign": "yes"}, "energy_of_the_change_eV_for_each_atom_replaced": {"r²SCAN+rVV10": -3.08, "PBEsol": -2.92, "LDA": -2.93, "RPBE": -3.12, "the_methods_agree_in_sign": "yes", "PBEsol_on_a_finer_k-mesh": -2.85}}}, "polarised_upwards": {"outcome": "It stays polar, with 98% of the bulk's polarisation across its middle.", "between_the_outermost_cation_planes_A": 17.47, "barriers_at_the_bottom_and_top_eV": {"HSE06's edges on r²SCAN+rVV10's line-up": {"for_electrons": [1.26, 0.78], "for_holes": [2.88, 3.36]}, "r²SCAN+rVV10": {"for_electrons": [0.92, 0.44], "for_holes": [2.3, 2.78]}, "PBEsol": {"for_electrons": [0.69, 0.24], "for_holes": [2.05, 2.49]}, "LDA": {"for_electrons": [0.64, 0.19], "for_holes": [2.05, 2.5]}, "RPBE": {"for_electrons": [0.8, 0.35], "for_holes": [2.08, 2.53]}, "TASK": {"for_electrons": [1.24, 0.72], "for_holes": [2.63, 3.15]}, "PBEsol_on_a_finer_k-mesh": {"for_electrons": [0.67, 0.24], "for_holes": [2.07, 2.49]}}, "upward_field_in_the_film_MV_per_cm": {"r²SCAN+rVV10": -2.8, "PBEsol": -2.5, "LDA": -2.6, "RPBE": -2.6, "TASK": -3.0}, "r²SCAN+rVV10_in_the_middle": {"upward_polarisation_of_its_structure_at_no_field_uC_per_cm2": 103.9, "upward_displacement_field_uC_per_cm2": 102.5, "strain_across_the_film_percent": -0.2}, "r²SCAN+rVV10_cation_planes_from_the_bottom": {"height_A": [0.0, 2.49, 4.97, 7.45, 9.92, 12.4, 14.86, 17.47], "cations'_offset_above_their_layer's_anions_A": [0.47, 0.49, 0.49, 0.49, 0.49, 0.49, 0.48, null], "that_offset_in_the_bulk_A": [0.5, 0.5, 0.5, 0.5, 0.5, 0.5, 0.5, 0.5], "states_at_the_Fermi_level_per_eV_and_cation": [0.033, 0.0047, 0.00074, 0.00019, 0.00025, 0.0015, 0.008, 0.11], "cations'_mean_Bader_charge_e": [2.22, 2.23, 2.22, 2.23, 2.23, 2.23, 2.23, 1.91]}, "r²SCAN+rVV10_interfaces": {"bottom": {"outermost_cations_to_the_electrode's_first_plane_A": 2.58, "that_plane's_buckling_A": 0.88, "outermost_non-metals'_heights_beyond_those_cations_A": {"N": [0.3, 0.55, 0.56]}, "contacts_from_the_film_to_the_electrode": [{"pair": "N–Al", "per_nm2": 10.9, "shortest_and_mean_A": [1.93, 1.95]}, {"pair": "Sc–Al", "per_nm2": 14.5, "shortest_and_mean_A": [2.94, 3.23]}], "Bader_charge_of_the_electrode's_nearer_half_e_per_nm2": 5.47, "outermost_non-metals'_mean_Bader_charges_e": {"N": -2.28}, "search": "PET-MAD relaxed 192 structures, and DFT tried 4. In J/m² over the chosen one they had 0.00, 0.16, 0.41, 0.45 in r²SCAN+rVV10, roughly, and 0.00, 0.07, 0.30, 0.31 on PET-MAD."}, "top": {"outermost_cations_to_the_electrode's_first_plane_A": 2.56, "that_plane's_buckling_A": 0.09, "outermost_non-metals'_heights_beyond_those_cations_A": {"N": [-0.66, -0.64], "O": [-0.67]}, "contacts_from_the_film_to_the_electrode": [{"pair": "Al–Al", "per_nm2": 7.2, "shortest_and_mean_A": [2.61, 2.75]}, {"pair": "Sc–Al", "per_nm2": 10.9, "shortest_and_mean_A": [3.04, 3.06]}], "Bader_charge_of_the_electrode's_nearer_half_e_per_nm2": -3.14, "outermost_non-metals'_mean_Bader_charges_e": {"N": -2.28, "O": -1.63}, "search": "Of 192 structures relaxed on PET-MAD, no other was distinct and low enough to try in DFT."}}, "r²SCAN+rVV10_structure": {"formula": "N23Sc8Al36O1", "cell_A": [[5.636, 0.0, 0.0], [-2.818, 4.905, 0.0], [0.576, 2.464, 32.167]], "atoms_x_y_z_A": "Al 2.81 3.19 -5.16; Al 1.49 0.79 -5.16; Al 4.23 0.85 -5.15; Al 0.01 3.26 -4.77; Al -2.78 4.86 -3.15; Al 1.59 2.62 -2.45; Al 4.31 2.11 -2.43; Al 2.47 0.00 -2.27; N 1.76 3.02 -0.56; N -1.05 1.83 -0.55; N -0.69 4.87 -0.30; Sc 2.78 4.88 -0.22; Al 2.85 1.66 0.10; Al 0.03 3.19 0.11; N 2.92 1.76 1.97; N 0.10 3.09 1.98; N 2.68 4.88 2.05; Sc -0.88 4.88 2.40; Al -0.93 1.63 2.53; Al 1.89 3.22 2.53; N 4.63 1.74 4.41; N 1.82 3.11 4.42; N -0.78 4.88 4.60; Sc 2.78 4.88 4.93; Al 0.03 3.20 4.99; Al 2.85 1.65 4.99; N 0.11 3.09 6.88; N 2.93 1.75 6.89; N 2.70 4.88 7.10; Sc -0.85 4.87 7.38; Al -0.93 1.65 7.48; Al 1.89 3.19 7.48; N -1.00 1.75 9.36; N 1.81 3.09 9.36; N -0.77 4.88 9.57; Sc 2.77 4.87 9.86; Al 0.04 3.19 9.95; Al 2.86 1.65 9.95; N 0.12 3.09 11.83; N 2.93 1.76 11.83; N 2.70 4.87 12.07; Sc -0.83 4.88 12.32; Al -0.93 1.67 12.43; Al 1.88 3.18 12.44; N -1.01 1.77 14.31; N 1.80 3.08 14.32; N -0.76 4.88 14.49; Sc 2.78 4.88 14.70; Al 2.85 1.65 14.93; Al 0.02 3.20 14.94; O 2.62 4.87 16.80; N 2.94 1.76 16.81; N 0.10 3.09 16.82; Sc -0.89 4.89 17.43; Al 1.88 3.20 17.45; Al -0.93 1.63 17.53; Al 0.60 0.95 19.99; Al 3.42 0.85 20.00; Al 1.99 3.33 20.06; Al -0.87 3.36 20.07; Al 4.83 0.07 22.32; Al 3.40 2.49 22.35; Al 2.00 0.06 22.37; Al 0.58 2.52 22.40; Al -2.24 4.10 24.65; Al -0.83 1.64 24.74; Al 2.00 1.67 24.76; Al 0.59 4.12 24.77"}}, "polarised_downwards": {"outcome": "It stays polar, with 101% of the bulk's polarisation across its middle.", "between_the_outermost_cation_planes_A": 17.4, "barriers_at_the_bottom_and_top_eV": {"HSE06's edges on r²SCAN+rVV10's line-up": {"for_electrons": [1.46, 1.19], "for_holes": [2.78, 3.05]}, "r²SCAN+rVV10": {"for_electrons": [1.12, 0.86], "for_holes": [2.21, 2.47]}, "PBEsol": {"for_electrons": [0.85, 0.62], "for_holes": [1.99, 2.22]}, "LDA": {"for_electrons": [0.79, 0.56], "for_holes": [2.01, 2.23]}, "RPBE": {"for_electrons": [0.98, 0.74], "for_holes": [2.01, 2.24]}, "TASK": {"for_electrons": [1.49, 1.17], "for_holes": [2.48, 2.8]}, "PBEsol_on_a_finer_k-mesh": {"for_electrons": [0.85, 0.6], "for_holes": [1.99, 2.24]}}, "upward_field_in_the_film_MV_per_cm": {"r²SCAN+rVV10": -1.5, "PBEsol": -1.3, "LDA": -1.3, "RPBE": -1.3, "TASK": -1.8}, "r²SCAN+rVV10_in_the_middle": {"upward_polarisation_of_its_structure_at_no_field_uC_per_cm2": -107.6, "upward_displacement_field_uC_per_cm2": -108.4, "strain_across_the_film_percent": 0.2}, "r²SCAN+rVV10_cation_planes_from_the_bottom": {"height_A": [0.0, 2.52, 4.99, 7.47, 9.96, 12.44, 14.93, 17.4], "cations'_offset_above_their_layer's_anions_A": [-0.55, -0.5, -0.51, -0.51, -0.51, -0.51, -0.51, null], "that_offset_in_the_bulk_A": [-0.5, -0.5, -0.5, -0.5, -0.5, -0.5, -0.5, -0.5], "states_at_the_Fermi_level_per_eV_and_cation": [0.044, 0.0062, 0.00055, 0.00012, 5.7e-05, 0.00037, 0.0024, 0.033], "cations'_mean_Bader_charge_e": [2.05, 2.23, 2.23, 2.23, 2.23, 2.23, 2.24, 2.24]}, "r²SCAN+rVV10_interfaces": {"bottom": {"outermost_cations_to_the_electrode's_first_plane_A": 2.69, "that_plane's_buckling_A": 0.1, "outermost_non-metals'_heights_beyond_those_cations_A": {"N": [-0.57, -0.55, -0.53]}, "contacts_from_the_film_to_the_electrode": [{"pair": "Al–Al", "per_nm2": 3.6, "shortest_and_mean_A": [2.73, 2.73]}, {"pair": "Sc–Al", "per_nm2": 10.9, "shortest_and_mean_A": [3.05, 3.13]}], "Bader_charge_of_the_electrode's_nearer_half_e_per_nm2": -3.01, "outermost_non-metals'_mean_Bader_charges_e": {"N": -2.24}, "search": "PET-MAD relaxed 192 structures, and DFT tried 2. In J/m² over the chosen one they had 0.01, 0.00 in r²SCAN+rVV10, roughly, and -0.04, 0.00 on PET-MAD."}, "top": {"outermost_cations_to_the_electrode's_first_plane_A": 2.83, "that_plane's_buckling_A": 0.74, "outermost_non-metals'_heights_beyond_those_cations_A": {"N": [0.56, 0.56], "O": [-0.04]}, "contacts_from_the_film_to_the_electrode": [{"pair": "N–Al", "per_nm2": 7.2, "shortest_and_mean_A": [1.95, 1.95]}, {"pair": "Sc–Al", "per_nm2": 10.9, "shortest_and_mean_A": [2.94, 3.18]}], "Bader_charge_of_the_electrode's_nearer_half_e_per_nm2": 3.2, "outermost_non-metals'_mean_Bader_charges_e": {"N": -2.3, "O": -1.64}, "search": "PET-MAD relaxed 192 structures, and DFT tried 3. In J/m² over the chosen one they had 0.00, 0.27, 0.22 in r²SCAN+rVV10, roughly, and 0.00, 0.19, 0.19 on PET-MAD."}}, "r²SCAN+rVV10_structure": {"formula": "N23Sc8Al36O1", "cell_A": [[5.636, 0.0, 0.0], [-2.818, 4.905, 0.0], [0.414, 0.875, 32.504]], "atoms_x_y_z_A": "Al -0.19 0.84 -7.47; Al 1.21 3.28 -7.44; Al -1.62 3.28 -7.37; Al 2.61 0.84 -7.36; Al 1.19 4.90 -5.08; Al -0.22 2.45 -5.03; Al 1.16 0.01 -5.03; Al 2.59 2.45 -4.99; Al -0.24 4.11 -2.76; Al 1.17 1.63 -2.68; Al 4.04 1.66 -2.67; Al 2.59 4.06 -2.66; Sc 0.91 4.87 -0.04; Al 3.73 3.21 0.01; Al 0.91 1.59 0.03; N -2.69 4.85 0.53; N -0.10 3.10 0.55; N 2.72 1.72 0.57; Al -0.04 3.20 2.46; Al 2.78 1.62 2.47; Sc 2.84 4.86 2.64; N 0.74 4.86 2.93; N 1.00 1.76 3.06; N 3.82 3.06 3.07; Al 3.74 3.17 4.95; Al 0.92 1.65 4.95; Sc 0.83 4.86 5.07; N -2.70 4.86 5.34; N 2.69 1.75 5.57; N -0.12 3.07 5.57; Al 2.77 1.64 7.44; Al -0.04 3.17 7.45; Sc -2.77 4.86 7.52; N 0.77 4.86 7.84; N 3.82 3.08 8.05; N 1.00 1.73 8.05; Al 3.74 3.18 9.93; Al 0.93 1.64 9.93; Sc 0.85 4.86 10.01; N -2.70 4.86 10.34; N -0.11 3.08 10.52; N 2.70 1.74 10.54; Al -0.04 3.18 12.40; Al 2.78 1.63 12.42; Sc -2.79 4.86 12.50; N 0.77 4.86 12.84; N 3.83 3.08 13.01; N 0.99 1.74 13.01; Al 3.76 3.17 14.88; Al 0.92 1.64 14.88; Sc 0.85 4.83 15.02; N -2.66 4.85 15.30; N 2.69 1.74 15.44; N -0.13 3.05 15.58; Al -2.77 4.85 17.21; Al 2.77 1.63 17.29; O 3.86 0.14 17.36; Sc -0.03 3.18 17.71; N 3.44 3.23 17.96; N 1.06 1.31 17.96; Al 3.12 3.36 19.88; Al 1.33 1.12 19.89; Al 4.26 0.96 20.55; Al 0.13 3.51 20.62; Al 0.27 0.07 22.65; Al 1.66 2.50 22.66; Al -1.21 2.55 22.80; Al 3.05 0.09 22.84"}}, "notes_on_the_results": {"doubts": ["With the film polarised upwards, the bottom electrode's plane 1, counted from the film, rearranged, with atoms 0.4 Å (rms) from its crystal's sites.", "With the film polarised upwards, in PBEsol and LDA a band edge at a face is within 0.3 eV of the Fermi level or past it, which may pin those methods there.", "In the capacitor that it's compared with, the bottom electrode's plane 1, counted from the film, rearranged, with atoms 0.4 Å (rms) from its crystal's sites."]}, "run_times": ["r²SCAN+rVV10 relaxation of the film's bulk crystal in VASP (12 atoms): 1,844 s on 32 vCPUs (AMD EPYC).", "r²SCAN+rVV10, PBEsol, LDA, RPBE, TASK band edges of the film's bulk crystal in VASP (12 atoms): 82 s on 32 vCPUs (Intel Xeon).", "HSE06 band edges of the film's bulk crystal in VASP (12 atoms): 927 s on 32 vCPUs (AMD EPYC).", "r²SCAN+rVV10 Berry phases and PBEsol optical permittivity of the film's bulk crystal in VASP (12 atoms): 672 s on 32 vCPUs (AMD EPYC).", "r²SCAN+rVV10 relaxation of an electrode's bulk crystal in VASP (4 atoms): 194 s on 16 vCPUs (AMD EPYC).", "r²SCAN+rVV10 relaxation and single points of a molecule in VASP, 2 runs (2 atoms): 178 to 313 s each on 16 vCPUs (AMD EPYC).", "search for an interface's structure with the learned potential PET-MAD, 4 runs (44 atoms): 204 to 258 s each on 32 vCPUs (AMD EPYC, Intel Xeon).", "first relaxation of a capacitor with the learned potential PET-MAD, 11 runs (56 to 68 atoms): 11 to 24 s each on 8 vCPUs (AMD EPYC, Intel Xeon).", "r²SCAN+rVV10 relaxation of a capacitor in VASP, with steps from PET-MAD, 11 runs (56 to 68 atoms): 504 to 975 s each on 32 vCPUs (AMD EPYC, Intel Xeon).", "r²SCAN+rVV10 single point of a capacitor in VASP, with Bader charges by critic2, 3 runs (68 atoms): 266 to 333 s each on 32 vCPUs (AMD EPYC, Intel Xeon).", "PBEsol, LDA, RPBE single points of a capacitor in VASP, 3 runs (68 atoms): 220 to 283 s each on 32 vCPUs (AMD EPYC).", "PBEsol single point of a capacitor in VASP, 3 runs (68 atoms): 233 to 381 s each on 32 vCPUs (AMD EPYC).", "r²SCAN+rVV10 single point of a capacitor with spin in VASP, 3 runs (68 atoms): 531 to 743 s each on 32 vCPUs (AMD EPYC, Intel Xeon).", "TASK single point of a capacitor in VASP, 3 runs (68 atoms): 276 to 376 s each on 32 vCPUs (AMD EPYC).", "r²SCAN+rVV10 band edges and Berry phase of a crystal that repeats the film's middle in VASP, 3 runs (12 atoms): 84 to 97 s each on 32 vCPUs (AMD EPYC)."]}